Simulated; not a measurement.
{"formula": "LiEuPd2As2", "space_group": "P-3m1", "property": "magnetic ordering temperature, exchange couplings and magnons", "method": {"name": "r²SCAN+U (U = 5.4 eV on Eu) linear response, with a classical Monte Carlo", "program": "The DFT code and UppASD 6.0.2"}, "notes": ["These values belong to the calculated collinear order, which may well not be the real one, and another order would have others.", "The spins are turned slightly, with all the electrons free to relax, and the energy is mapped on E = −Σ J e·e over pairs of unit vectors, so a positive J favours parallel spins.", "The model leaves out anisotropy, which can hold a collinear order against a small gain.", "The Curie–Weiss temperature is much rougher than an ordering temperature, and can have the wrong sign where couplings compete.", "A coupling's neighbours are the number of such pairs that an atom of its first site has, on average.", "The remaining notes are on the crystal's structure and ground state.", "r²SCAN puts Eu's filled 4f levels too high, which narrows the gap of a compound of divalent Eu or closes it, and its volume can be 5% too small. It also binds trivalent Eu too weakly, by about 0.6 eV for each Eu atom beyond its usual error, in our test against measurement.", "r²SCAN can choose the wrong magnetic order in a metal."], "caution": "Some of these results are doubtful; see the notes after them.", "values": {"neel_temperature_K": null, "mean_field_temperature_K": null, "curie_weiss_temperature_K": -36, "model_keeps_the_order": false, "magnon_bandwidth_meV": null, "mean_spins_with_what_they_induce_μB": {"Eu": 7.07}, "chief_couplings": [{"pair": "Eu–Eu", "distance_Å": 4.29, "neighbours": 6, "spins": "parallel", "J_meV": -0.71}, {"pair": "Eu–Eu", "distance_Å": 6.88, "neighbours": 2, "spins": "opposed", "J_meV": -1.05}, {"pair": "Eu–Eu", "distance_Å": 7.42, "neighbours": 6, "spins": "parallel", "J_meV": -0.16}, {"pair": "Eu–Eu", "distance_Å": 8.11, "neighbours": 12, "spins": "opposed", "J_meV": -0.24}, {"pair": "Eu–Eu", "distance_Å": 10.12, "neighbours": 6, "spins": "opposed", "J_meV": 0.22}, {"pair": "Eu–Eu", "distance_Å": 10.12, "neighbours": 6, "spins": "opposed", "J_meV": -0.04}, {"pair": "Eu–Eu", "distance_Å": 10.99, "neighbours": 12, "spins": "opposed", "J_meV": -0.08}]}, "structure": {"cell": {"a": 4.285, "c": 6.881}, "sites": [["Li", "1a", 0, 0, 0], ["Eu", "1b", 0, 0, 0.5], ["Pd", "2d", "1/3", "2/3", 0.1577], ["As", "2d", "1/3", "2/3", 0.7754]], "relaxed_in": "r²SCAN", "starting_structure": "a calculated one from the Alexandria database"}, "ground_state": {"method": "r²SCAN", "program": "dft", "energy_above_hull_meV_per_atom": 0, "magnetic_order": "antiferromagnetic"}, "notes_on_the_results": {"notes": ["Europium's couplings are weak, so they can be sensitive to the PAW data, to the U, and to the orbitals on which that acts, which here are orthogonalised pseudo-atomic ones.", "In this calculation it is a metal.", "All of one atom's couplings add up to: Eu +0.75 meV. In such a sum each counts as positive where it favours this order. The model fades them out between 12 and 24 Å, and each sum is of the faded ones, though the chief couplings are given whole. Couplings that aren't listed change these sums markedly. In the model, parallel spins lie 5.0 meV per spin above this order, with the structure held.", "Cooled in UppASD, the model ends in a spiral or canted state, 1.8 meV per spin below this order. That gain is 82.8% of the cooled state's energy. In that state the Eu–Eu pairs at 4.29 Å that are parallel in this order have a mean cosine of −0.10, and the Eu–Eu pairs at 8.11 Å that are opposed in this order have a mean cosine of +0.09.", "In a classical Monte Carlo (UppASD) the cooled state orders at 11 K, against 17 K in mean field. Since that state isn't the collinear order that was calculated, neither of its temperatures is given as a value. Couplings from small turns may not hold so far from the calculated order, so they suggest only that turning some spins would lower it.", "The response is on a k-mesh of 576 points, with a smearing of 0.1 eV.", "A metal's distant couplings converge slowly. In our test on 142 metals of up to 16 atoms, by the force theorem, a k-mesh 1.5 times as fine, with the couplings faded out by 36 Å, changed the mean-field temperature by a median 1%. It changed those stiffnesses and magnon speeds that we would give as values by a median 3%, and one in ten by over 14%, and it reversed the order's stability against small turns in 9 of the metals."]}, "run_times": {"this_property": ["r²SCAN+U single point (12 atoms, 98 k-points, spin-polarised, light settings): 30 s on 4 vCPUs (Intel Xeon).", "r²SCAN+U single point with exchange couplings (12 atoms, 576 k-points, spin-polarised): 8.7 min on 16 vCPUs (Intel Xeon).", "UppASD, classical Heisenberg Monte Carlo temperature scan with the model's ground state (2 spins and 570 couplings per cell, supercells of some thousands of spins): 11 min on 2 vCPUs (AMD EPYC).", "Together these used 2.7 vCPU-hours."]}}